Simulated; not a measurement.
{"layers_of": "cod", "formula": "C8H12", "series": "Only the coverage changes.", "abbreviations": {"cod": "1,5-cyclooctadiene, C8H12"}, "face": "Pt(111)", "about": "Part of a network of reactions for the thermal atomic layer deposition of Pt on itself. The slab was cut from the crystal at rev-vdW-DF2's lattice (a = 3.954 Å), and is 6.8 Å thick, with its lowest 50% of atoms held. In rev-vdW-DF2's tests of this slab with Cl, CO and an adatom, a finer k-mesh than the energies' moved an energy of adsorption by up to 0.02 eV (1.5%), a wider cell (where the site was the same) by 0.03 eV (1.7%), and more held layers by 0.04 eV (2.7%), where the percentages are of those energies' mean size.", "method": "Plane-wave PAW DFT in our DFT code. rev-vdW-DF2 made the structures and vibrations, from starts that learned potentials proposed, and r²SCAN+rVV10, optB88-vdW and RPBE are single points on those structures. optB88-vdW is close kin to rev-vdW-DF2, so their agreement shows little. RPBE has no dispersion, so it binds large fragments too weakly, to the slab and to each other. A star marks what is adsorbed. Energies are electronic, with no zero-point energy unless they say so. PET-MAD ran with D3 dispersion. The slab is Pt100, with its lowest 50 atoms held, in a cell of 1.69 nm² by 27.5 Å, with a dipole correction. Its k-mesh is 2×2 shifted for structures and 2×2 shifted for energies, which are extrapolated from a Gaussian smearing of 0.2 eV. Each energy had a search for lower electronic states. rev-vdW-DF2's also tested for a magnet, and the other methods have spin only where it found one. Each layer is the lowest that was found with every copy whole and touching the slab, and with no atom of the slab over about 1.8 Å from its site. It has to repeat with the cell, so an order that doesn't fit is missed. Copies may not come within bonding distance, of about 1.25 single bonds, except by metal, Si or B atoms, or as bare P. Nothing here tests a layer against breaking up, or against a compound of the film. The cell holds only a few copies, and some counts can't pack evenly in it. So where the binding jumps, and by how much, depends on the cell as well as on the ligand. ", "known_errors": ["Against 9 binding energies of H, O and small molecules on Ru, Rh and Ir, derived from measurements, the mean absolute error was 0.33 eV (29% of the mean size) in rev-vdW-DF2, 0.49 (43%) in r²SCAN+rVV10, 0.33 (29%) in optB88-vdW and 0.29 (25%) in RPBE. In rev-vdW-DF2, all of them were too strong. RPBE's error is mostly that of NH₃ and two alkanes, which it binds too weakly or not at all. In rev-vdW-DF2, 7 differences between them of over 0.2 eV (0.61 on average) were 25% off, and 100% had the right sign. So rev-vdW-DF2 missed our pass mark (0.2 eV and 25%, with differences under 50% off and 85% right in sign). Trends between faces are barely tested. No measured case had a halogen, a precursor or a large ligand, or was on Mo or a compound.", "Against the 7 densest layers seen in vacuum on Ru and Rh, the mean absolute error was 0.10 of a layer (17% of the mean size) in rev-vdW-DF2, 0.14 (23%) in r²SCAN+rVV10, 0.10 (17%) in optB88-vdW and 0.08 (14%) in RPBE. Ours end where one more molecule binds by under 30 kT, partly at assumed temperatures, and Cl's and Br's were 56% and 31% too dense in rev-vdW-DF2, though slow sticking may limit the measured ones. Against 2 measured falls of binding with coverage on Ru, the mean absolute error was 0.18 eV (41% of the mean size) in rev-vdW-DF2, 0.15 (34%) in r²SCAN+rVV10, 0.18 (40%) in optB88-vdW and 0.07 (16%) in RPBE. So rev-vdW-DF2 met our pass mark (20% in the layers, and 0.2 eV and 50% in the falls). No measured case was of a large ligand, or on Mo or a compound.", "For 42 random fragments and faces, a search twice as long from another seed differed by 0.010 eV a copy on average over 216 counts (4% of their mean change with coverage), and 0.24 at worst, where no atom of the slab had moved by over 0.8 Å. Where one had, it was 0.037 eV a copy on average over 69 counts (11% of their mean change with coverage), and 0.23 at worst.", "In 54 random cases with no spin in the narrower cells, VASP's r²SCAN+rVV10 gave the changes in a copy's mean energy with coverage within 0.011 eV of this program's on average (2.4% of their mean size), and 0.05 eV at worst."], "search": "At each count the learned potential PET-MAD began 48 to 96 relaxations, of ordered and random arrangements and of changes to the lowest. Another learned potential also ranked the lowest, with short anneals. DFT relaxed up to 4 of each count, and a lower one may exist.", "reaction": "cod(g) → cod*", "how_to_read": "A further copy's energy is the mean for those added since the row before. Structures have z from the clean slab's highest atom, and leave out H. Distances between copies leave out H.", "clean_face_in_rev-vdW-DF2": {"sides_Å": [[13.98, 0.0], [-6.99, 12.11]], "repeats_of_its_smallest_cell": 25, "work_function_eV": 5.94, "highest_atoms_Å": "Pt 1.40 0.81 -2.29; Pt 0.00 3.23 -2.29; Pt -1.39 5.65 -2.29; Pt -2.79 8.07 -2.29; Pt -4.19 10.49 -2.29; Pt 4.20 0.81 -2.29; Pt 2.80 3.23 -2.29; Pt 1.40 5.65 -2.29; Pt 0.00 8.07 -2.29; Pt -1.39 10.49 -2.29; Pt 6.99 0.81 -2.29; Pt 5.59 3.23 -2.29; Pt 4.20 5.65 -2.29; Pt 2.80 8.07 -2.29; Pt 1.40 10.49 -2.29; Pt 9.79 0.81 -2.29; Pt 8.39 3.23 -2.29; Pt 6.99 5.65 -2.29; Pt 5.60 8.07 -2.29; Pt 4.20 10.49 -2.29; Pt 12.58 0.80 -2.29; Pt 11.19 3.23 -2.29; Pt 9.79 5.65 -2.29; Pt 8.39 8.07 -2.29; Pt 6.99 10.49 -2.29; Pt 0.00 0.00 0.00; Pt -1.39 2.42 0.00; Pt -2.79 4.84 0.00; Pt -4.19 7.26 0.00; Pt -5.59 9.68 0.00; Pt 2.80 0.00 0.00; Pt 1.40 2.42 0.00; Pt 0.00 4.84 0.00; Pt -1.39 7.26 0.00; Pt -2.79 9.68 0.00; Pt 5.60 0.00 0.00; Pt 4.20 2.42 0.00; Pt 2.80 4.84 0.00; Pt 1.40 7.26 0.00; Pt 0.00 9.68 0.00; Pt 8.39 0.00 0.00; Pt 6.99 2.42 0.00; Pt 5.60 4.84 0.00; Pt 4.20 7.26 0.00; Pt 2.80 9.68 0.00; Pt 11.19 0.00 0.00; Pt 9.79 2.42 0.00; Pt 8.39 4.84 0.00; Pt 6.99 7.26 0.00; Pt 5.60 9.68 0.00"}, "layers": [{"copies": 1, "per_nm²": 0.6, "each_further_copy_eV": {"rev-vdW-DF2": -2.3, "r²SCAN+rVV10": -2.81, "optB88-vdW": -2.24, "RPBE": -0.25, "range": "2.56 eV, 135% of their mean size (0.57 eV without RPBE)", "signs": "agree"}, "in_rev-vdW-DF2": {"copies_by_their_bonds": {"C to 1 Pt (×4)": 1}, "bonds_to_the_slab_Å": {"C–Pt": "2.12 to 2.13"}, "mean_bader_charge_e": 0.18, "work_function_eV": 5.01, "largest_move_of_a_slab_atom_Å": 0.19, "structure_Å": "C 9.15 1.96 2.16; C 7.70 2.34 2.19; C 7.21 3.50 3.04; C 8.07 4.76 3.24; C 9.03 5.27 2.17; C 10.48 4.90 2.21; C 10.97 3.72 3.04; C 10.10 2.47 3.24"}}, {"copies": 2, "per_nm²": 1.2, "each_further_copy_eV": {"rev-vdW-DF2": -2.08, "r²SCAN+rVV10": -2.58, "optB88-vdW": -2.05, "RPBE": 0.06, "range": "2.64 eV, 156% of their mean size (0.53 eV without RPBE)", "signs": "differ, but only by RPBE's"}, "mean_of_all_copies_eV": {"rev-vdW-DF2": -2.19, "r²SCAN+rVV10": -2.69, "optB88-vdW": -2.14, "RPBE": -0.09}, "in_rev-vdW-DF2": {"copies_by_their_bonds": {"C to 1 Pt (×4)": 2}, "bonds_to_the_slab_Å": {"C–Pt": "2.10 to 2.14"}, "to_the_nearest_other_copy_Å": "4.13", "mean_bader_charge_e": 0.09, "work_function_eV": 4.42, "largest_move_of_a_slab_atom_Å": 0.27, "structure_Å": "C -0.73 1.97 2.16; C 0.72 2.36 2.18; C 1.21 3.53 3.02; C 0.33 4.79 3.23; C -0.64 5.29 2.16; C -2.09 4.90 2.20; C -2.57 3.72 3.04; C -1.66 2.49 3.25; C 0.52 10.35 2.25; C 1.57 11.42 2.10; C 1.70 12.62 3.03; C 0.58 13.65 3.25; C -0.52 13.88 2.24; C -1.56 12.80 2.09; C -1.71 11.62 3.03; C -0.59 10.58 3.25"}}, {"copies": 3, "per_nm²": 1.8, "each_further_copy_eV": {"rev-vdW-DF2": -2.02, "r²SCAN+rVV10": -2.52, "optB88-vdW": -1.99, "RPBE": 0.23, "range": "2.75 eV, 163% of their mean size (0.53 eV without RPBE)", "signs": "differ, but only by RPBE's"}, "mean_of_all_copies_eV": {"rev-vdW-DF2": -2.13, "r²SCAN+rVV10": -2.63, "optB88-vdW": -2.09, "RPBE": 0.02}, "in_rev-vdW-DF2": {"copies_by_their_bonds": {"C to 1 Pt (×4)": 3}, "bonds_to_the_slab_Å": {"C–Pt": "2.11 to 2.13"}, "to_the_nearest_other_copy_Å": "4.34 to 4.35", "mean_bader_charge_e": 0.02, "work_function_eV": 4.02, "largest_move_of_a_slab_atom_Å": 0.19, "structure_Å": "C 11.09 0.75 2.14; C 12.14 1.83 2.17; C 13.39 1.68 3.03; C 14.06 0.31 3.23; C 14.03 -0.78 2.16; C 12.99 -1.86 2.19; C 11.73 -1.70 3.04; C 11.07 -0.33 3.23; C -1.99 6.79 2.14; C -3.45 7.15 2.17; C -3.94 8.30 3.03; C -3.09 9.57 3.23; C -2.14 10.10 2.15; C -0.68 9.74 2.19; C -0.18 8.57 3.04; C -1.04 7.31 3.23; C 6.31 4.55 2.15; C 6.72 3.10 2.18; C 5.98 2.10 3.04; C 4.45 2.20 3.23; C 3.52 2.76 2.16; C 3.10 4.21 2.20; C 3.86 5.22 3.04; C 5.39 5.11 3.23"}}, {"copies": 4, "per_nm²": 2.4, "each_further_copy_eV": {"rev-vdW-DF2": -1.26, "r²SCAN+rVV10": -1.25, "optB88-vdW": -1.61, "RPBE": -0.68, "range": "0.93 eV, 78% of their mean size (0.36 eV without RPBE)", "signs": "agree"}, "mean_of_all_copies_eV": {"rev-vdW-DF2": -1.91, "r²SCAN+rVV10": -2.29, "optB88-vdW": -1.97, "RPBE": -0.16}, "in_rev-vdW-DF2": {"copies_by_their_bonds": {"C to 1 Pt (×2)": 3, "C to 1 Pt (×4)": 1}, "bonds_to_the_slab_Å": {"C–Pt": "2.11 to 2.13"}, "to_the_nearest_other_copy_Å": "3.81 to 4.19", "mean_bader_charge_e": 0.02, "work_function_eV": 4.41, "largest_move_of_a_slab_atom_Å": 0.21, "structure_Å": "C 6.32 12.13 2.19; C 4.87 12.52 2.16; C 3.92 12.03 3.25; C 3.04 10.78 3.05; C 3.52 9.61 2.19; C 4.96 9.22 2.15; C 5.92 9.71 3.24; C 6.80 10.95 3.03; C 7.92 4.72 5.08; C 6.69 4.18 5.08; C 6.34 2.82 4.53; C 6.11 2.78 3.00; C 7.40 2.93 2.19; C 8.03 4.30 2.18; C 9.32 4.46 2.98; C 9.13 4.07 4.47; C -2.60 9.59 5.09; C -1.61 8.68 5.12; C -0.23 8.87 4.57; C -0.11 8.63 3.04; C -0.72 9.75 2.21; C -2.23 9.74 2.18; C -2.91 10.88 2.93; C -2.49 10.93 4.42; C 2.46 4.32 5.07; C 1.33 3.60 5.06; C 0.00 4.06 4.52; C -0.15 3.90 2.98; C 0.68 4.90 2.18; C 2.17 4.69 2.17; C 3.00 5.67 2.99; C 2.58 5.70 4.49"}}, {"copies": 5, "per_nm²": 3.0, "each_further_copy_eV": {"rev-vdW-DF2": -1.89, "r²SCAN+rVV10": -2.17, "optB88-vdW": -2.18, "RPBE": 0.04, "range": "2.22 eV, 141% of their mean size (0.29 eV without RPBE)", "signs": "differ, but only by RPBE's"}, "mean_of_all_copies_eV": {"rev-vdW-DF2": -1.91, "r²SCAN+rVV10": -2.26, "optB88-vdW": -2.01, "RPBE": -0.12}, "in_rev-vdW-DF2": {"copies_by_their_bonds": {"C to 1 Pt (×2)": 5}, "bonds_to_the_slab_Å": {"C–Pt": "2.11"}, "to_the_nearest_other_copy_Å": "3.62", "mean_bader_charge_e": 0.01, "work_function_eV": 4.54, "largest_move_of_a_slab_atom_Å": 0.19, "structure_Å": "C 12.16 2.29 5.16; C 11.21 1.35 5.14; C 9.85 1.48 4.51; C 9.78 1.28 2.97; C 10.44 2.41 2.20; C 11.95 2.41 2.20; C 12.59 3.54 2.99; C 12.07 3.61 4.45; C 7.97 4.72 5.16; C 7.02 3.77 5.14; C 5.66 3.91 4.51; C 5.58 3.70 2.97; C 6.25 4.84 2.20; C 7.75 4.83 2.20; C 8.40 5.97 2.99; C 7.88 6.04 4.45; C 3.77 7.13 5.16; C 2.82 6.19 5.14; C 1.46 6.33 4.51; C 1.39 6.12 2.97; C 2.06 7.26 2.20; C 3.56 7.25 2.20; C 4.21 8.38 2.99; C 3.68 8.46 4.45; C -0.42 9.56 5.16; C -1.37 8.61 5.14; C -2.73 8.75 4.51; C -2.80 8.55 2.97; C -2.14 9.68 2.20; C -0.64 9.67 2.20; C 0.01 10.81 2.99; C -0.51 10.88 4.45; C -4.61 11.98 5.16; C -5.57 11.04 5.14; C -6.92 11.17 4.51; C -7.00 10.97 2.97; C -6.33 12.10 2.20; C -4.83 12.09 2.20; C -4.18 13.23 2.99; C -4.70 13.30 4.45"}}, {"copies": 6, "per_nm²": 3.5, "each_further_copy_eV": {"rev-vdW-DF2": 0.73, "r²SCAN+rVV10": 0.39, "optB88-vdW": 0.56, "RPBE": 4.13, "range": "3.74 eV, 257% of their mean size (0.34 eV without RPBE)", "signs": "agree"}, "mean_of_all_copies_eV": {"rev-vdW-DF2": -1.47, "r²SCAN+rVV10": -1.82, "optB88-vdW": -1.58, "RPBE": 0.59}, "in_rev-vdW-DF2": {"copies_by_their_bonds": {"C to 1 Pt (×2)": 6}, "bonds_to_the_slab_Å": {"C–Pt": "2.09 to 2.19"}, "to_the_nearest_other_copy_Å": "3.37 to 3.52", "mean_bader_charge_e": -0.01, "work_function_eV": 4.33, "largest_move_of_a_slab_atom_Å": 0.44, "structure_Å": "C 10.17 6.95 2.15; C 10.56 5.51 2.19; C 9.57 4.64 2.93; C 9.66 4.84 4.47; C 9.30 6.18 5.07; C 10.06 7.28 5.07; C 11.37 7.43 4.36; C 11.20 7.83 2.86; C 6.08 0.39 5.24; C 7.21 1.09 5.14; C 8.35 0.74 4.23; C 8.22 1.22 2.74; C 6.84 1.56 2.23; C 5.82 0.46 2.18; C 6.10 -0.83 2.93; C 5.71 -0.83 4.43; C 2.55 9.70 5.26; C 1.41 9.02 5.39; C 1.07 7.74 4.67; C 0.71 7.90 3.17; C 1.92 8.04 2.26; C 2.48 9.43 2.15; C 3.73 9.76 2.95; C 3.70 9.26 4.41; C 5.90 4.88 5.04; C 4.99 3.90 5.17; C 3.57 3.97 4.70; C 3.36 3.66 3.19; C 3.75 4.84 2.31; C 5.24 5.01 2.18; C 5.83 6.23 2.87; C 5.60 6.20 4.41; C -1.80 2.41 5.23; C -1.18 3.59 5.44; C 0.14 3.98 4.84; C 0.06 4.60 3.42; C -0.12 3.59 2.29; C -1.39 2.80 2.20; C -1.58 1.43 2.87; C -1.23 1.33 4.37; C -4.85 11.55 5.39; C -5.58 10.42 5.38; C -6.45 9.70 4.40; C -6.64 10.14 2.94; C -5.34 10.16 2.16; C -4.50 11.40 2.17; C -5.02 12.59 2.95; C -4.58 12.65 4.41"}}, {"copies": 7, "per_nm²": 4.1, "each_further_copy_eV": {"rev-vdW-DF2": 3.31, "r²SCAN+rVV10": 2.84, "optB88-vdW": 3.27, "RPBE": 7.26, "range": "4.42 eV, 106% of their mean size (0.47 eV without RPBE)", "signs": "agree"}, "mean_of_all_copies_eV": {"rev-vdW-DF2": -0.79, "r²SCAN+rVV10": -1.16, "optB88-vdW": -0.89, "RPBE": 1.54}, "in_rev-vdW-DF2": {"copies_by_their_bonds": {"C to 1 Pt (×2)": 7}, "bonds_to_the_slab_Å": {"C–Pt": "2.09 to 2.26"}, "to_the_nearest_other_copy_Å": "2.96 to 3.17", "mean_bader_charge_e": -0.02, "work_function_eV": 4.19, "largest_move_of_a_slab_atom_Å": 0.44, "structure_Å": "C 4.34 4.06 5.67; C 3.73 5.24 5.50; C 2.77 5.55 4.39; C 3.28 5.52 2.91; C 2.84 4.33 2.10; C 3.61 3.06 2.22; C 4.68 3.00 3.29; C 4.09 2.90 4.75; C -3.58 9.72 5.37; C -2.98 10.88 5.11; C -3.32 11.83 4.01; C -3.10 11.41 2.54; C -3.19 9.96 2.09; C -4.52 9.31 2.16; C -5.34 9.66 3.38; C -4.75 9.09 4.69; C -0.76 1.67 5.50; C -1.27 0.45 5.32; C -0.57 -0.59 4.52; C -0.82 -0.49 2.99; C 0.19 0.36 2.23; C 0.10 1.84 2.29; C 0.68 2.59 3.49; C 0.57 2.07 4.95; C 6.57 7.38 5.31; C 7.47 6.45 5.64; C 7.62 5.16 4.89; C 8.34 5.30 3.51; C 7.45 5.56 2.30; C 7.14 7.01 2.13; C 5.91 7.60 2.78; C 5.59 7.15 4.21; C 1.20 9.15 5.44; C 2.53 9.04 5.39; C 3.40 9.85 4.47; C 3.38 9.44 2.97; C 2.27 10.02 2.11; C 0.93 9.37 2.17; C -0.09 9.77 3.23; C 0.46 10.15 4.61; C -2.61 6.33 5.19; C -1.49 7.03 5.00; C -0.28 6.41 4.38; C -0.27 6.30 2.82; C -1.57 6.67 2.16; C -2.63 5.61 2.24; C -2.40 4.53 3.28; C -2.73 4.90 4.77; C 9.32 1.12 5.59; C 8.02 0.83 5.62; C 7.02 1.31 4.60; C 7.25 1.00 3.08; C 7.74 2.19 2.27; C 9.22 2.33 2.16; C 10.09 1.50 3.09; C 9.92 2.02 4.56"}}, {"copies": 8, "per_nm²": 4.7, "each_further_copy_eV": {"rev-vdW-DF2": 8.36, "r²SCAN+rVV10": 7.97, "optB88-vdW": 8.48, "RPBE": 12.52, "range": "4.55 eV, 49% of their mean size (0.51 eV without RPBE)", "signs": "agree"}, "mean_of_all_copies_eV": {"rev-vdW-DF2": 0.36, "r²SCAN+rVV10": -0.02, "optB88-vdW": 0.28, "RPBE": 2.92}, "in_rev-vdW-DF2": {"copies_by_their_bonds": {"C to 1 Pt (×2)": 8}, "bonds_to_the_slab_Å": {"C–Pt": "2.08 to 2.19"}, "to_the_nearest_other_copy_Å": "2.84 to 2.99", "mean_bader_charge_e": -0.03, "work_function_eV": 4.03, "largest_move_of_a_slab_atom_Å": 0.53, "structure_Å": "C 4.73 11.36 5.84; C 5.82 10.61 5.76; C 5.90 9.48 4.77; C 6.17 9.73 3.25; C 5.08 10.15 2.29; C 4.57 11.53 2.43; C 3.48 11.64 3.47; C 3.58 11.09 4.93; C -1.29 6.82 5.60; C -2.43 6.13 5.70; C -2.73 5.04 4.71; C -3.03 5.40 3.20; C -2.01 5.25 2.11; C -1.05 6.36 1.96; C -1.04 7.29 3.12; C -0.46 6.60 4.38; C 7.40 6.42 5.33; C 6.34 5.62 5.50; C 5.89 4.53 4.59; C 6.50 4.34 3.20; C 6.04 5.39 2.21; C 6.92 6.59 2.17; C 8.28 6.41 2.75; C 8.46 6.21 4.29; C 3.64 2.63 5.41; C 2.79 3.66 5.48; C 1.84 4.25 4.49; C 1.85 3.95 2.98; C 3.14 3.99 2.19; C 3.92 2.73 2.04; C 3.60 1.55 2.90; C 4.13 1.71 4.33; C 7.70 2.11 5.58; C 6.81 1.14 5.36; C 7.01 0.13 4.27; C 6.78 0.53 2.77; C 8.09 0.71 2.04; C 8.60 2.10 2.13; C 9.27 2.61 3.40; C 9.01 2.17 4.88; C -4.08 10.65 5.84; C -2.77 10.58 5.63; C -2.16 9.68 4.61; C -2.14 10.17 3.12; C -3.12 9.50 2.17; C -4.53 9.91 2.45; C -4.96 9.18 3.75; C -5.15 9.92 5.10; C 0.41 1.57 5.93; C -0.86 1.98 5.91; C -1.73 1.87 4.69; C -1.32 2.66 3.44; C -0.60 2.17 2.20; C 0.31 1.03 2.25; C 0.50 0.33 3.58; C 1.17 1.13 4.72; C 2.70 7.55 5.71; C 1.79 8.49 5.45; C 1.26 9.16 4.21; C 1.58 8.96 2.70; C 1.81 7.58 2.13; C 3.21 7.12 2.25; C 3.94 7.63 3.45; C 3.71 6.95 4.80"}}], "denser_layers": "The search stopped once further copies bound over 3.5 eV more weakly than a lone one on PET-MAD. Beyond 5 in the cell further copies are unbound against cod(g) in every method, so those rows are forced packings. A real layer may saturate well before that.", "unevenness": "In rev-vdW-DF2 these counts lie above patches of a thinner and a denser layer: 4 (0.31 eV a cell). Either the copies gather into islands, or the cell or the search missed a lower arrangement.", "lower_structures": ["In rev-vdW-DF2, with 8 in the cell, a start in which a copy broke up ended 7.46 eV a cell lower, so that layer is at best metastable."], "whether_the_methods_agree_on_further_copies": {"margin_eV": 0.05, "on_each_member's_sign": {"agree": 5, "disagree": 2, "too_close_to_tell": 1}, "on_each_pair's_order": {"agree": 22, "disagree": 6}}, "run_times": ["a search for a fragment's layers with the learned potential PET-MAD (260 atoms): 7,039 s on 16 vCPUs (Intel Xeon).", "anneals by molecular dynamics, and relaxations with a learned potential, and not DFT, 8 runs (120 to 260 atoms): 105 to 170 s each on one shared H100.", "relaxations with a learned potential, and not DFT, 8 runs (120 to 260 atoms): 1 to 6 s each on one shared H100.", "rev-vdW-DF2 relaxation of a slab in our DFT code, 32 runs (100 to 260 atoms): 124 to 2,230 s each on 16 vCPUs (AMD EPYC, Intel Xeon).", "rev-vdW-DF2 single point on a slab in our DFT code, with a search for lower electronic states, 10 runs (100 to 260 atoms): 143 to 1,675 s each on 16 vCPUs (AMD EPYC, Intel Xeon).", "r²SCAN+rVV10 single point on a slab in our DFT code, with a search for lower electronic states, 9 runs (100 to 260 atoms): 306 to 1,037 s each on 16 vCPUs (AMD EPYC, Intel Xeon).", "optB88-vdW single point on a slab in our DFT code, with a search for lower electronic states, 9 runs (100 to 260 atoms): 60 to 295 s each on 16 vCPUs (AMD EPYC, Intel Xeon).", "RPBE single point on a slab in our DFT code, with a search for lower electronic states, 9 runs (100 to 260 atoms): 89 to 179 s each on 16 vCPUs (AMD EPYC, Intel Xeon)."]}